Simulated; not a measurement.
{"formula": "MgInAlF6", "space_group": "P312", "property": "surface energy and band edges", "of": {"face": "(2 -1 -1 4)", "termination": "MgInAlF6, with MgInAlF6 at 1.30 Å beneath it as cut"}, "method": {"name": "r²SCAN on a slab, with HSE06 for the band edges that are marked so", "program": "dft", "known_error": "In our tests on ten faces, ionisation energies were on average 0.4 eV off in HSE06 and 0.8 in r²SCAN, and up to 1.1 and 1.7 too low (MgO), and seven faces' affinities 0.3 and 0.4 eV off on average, and up to 0.9 and 1.2; the surface energy is untested."}, "notes": ["The band edges are the crystal's own, and leave out the face's states in the gap.", "The cut breaks 7.6 In–F (2.77 Å), 3.8 Al–F (1.82 Å) and 3.8 Mg–F (1.99 Å) bonds per nm², for the two new faces together.", "The slab is bare and stoichiometric. A learned potential (PET-OMat) chose its cut and starting positions, from which r²SCAN relaxed it, with its middle held. A reconstruction may have been missed.", "The remaining notes are on the crystal's structure and ground state.", "The gap of a halide in r²SCAN is typically 25 to 35% too narrow, by our tests."], "caution": "Some of these results are doubtful; see the notes after them.", "values": {"surface_energy_J_per_m2": 0.31, "ionisation_energy_eV": 6.78, "electron_affinity_eV": 2.55, "ionisation_energy_hse06_eV": 7.14, "electron_affinity_hse06_eV": 2.19, "gap_at_face_eV": 4.11, "filled_surface_states_above_valence_top_eV": 0.11, "tensile_surface_stress_averaged_over_directions_N_per_m": 0.1, "outer_atoms_move_out_from_slab_middle_A": {"F": {"least": -0.88, "greatest": 0.69}, "Al": -0.47, "Mg": -0.54, "In": -0.32}}, "structure": {"cell": {"a": 5.108, "c": 6.015}, "sites": [["Mg", "1a", 0, 0, 0], ["In", "1d", "1/3", "2/3", 0.5], ["Al", "1e", "2/3", "1/3", 0], ["F", "6l", 0.3584, 0.0568, 0.8297]], "relaxed_in": "r²SCAN", "starting_structure": "a calculated one from the Alexandria database", "slab": {"atoms": 108, "thickness_A": 15.5, "surface_cell": {"a": 8.85, "b": 11.85, "gamma": 90.0}}}, "ground_state": {"method": "r²SCAN", "program": "dft", "energy_above_hull_meV_per_atom": 49, "magnetic_order": "none"}, "notes_on_the_results": {"notes": ["Relaxing forms new Al–F bonds of 1.78 Å in place of severed ones.", "It moves F atoms by up to 2.5 Å, so the values are of a face that has rearranged, and may no longer end as it was cut."]}, "run_times": {"this_property": ["The learned potential PET-OMat, first guess at the structure, which DFT may not use (9 atoms): 7 s on 4 vCPUs (AMD EPYC).", "The learned potential PET-OMat, screening and relaxations of candidate slabs, 3 runs (at most 128 atoms): from 65 s (1 face) to 5.9 min (13 faces) on 16 vCPUs (AMD EPYC), summing to 8.5 min.", "r²SCAN relaxation in a fixed cell, 6 runs (cell with vacuum): from 34 s (36 atoms, 6 k-points, 6 steps) to 2.6 min (54 atoms, 6 k-points, 7 steps) on 16 vCPUs (Intel Xeon), summing to 8.2 min.", "r²SCAN single point, 8 runs (cell with vacuum): from 8 s (36 atoms, 12 k-points) to 87 s (108 atoms, 6 k-points) on 16 vCPUs, summing to 4.5 min.", "r²SCAN single point, 4 runs: from 18 s (9 atoms, 120 k-points) to 29 s (36 atoms, 4 k-points, cell with vacuum) on 4 vCPUs (Intel Xeon), summing to 92 s.", "r²SCAN single point with band energies, 3 runs (cell with vacuum): from 49 s (54 atoms, 12 k-points, bands at 16 k-points) to 3.4 min (108 atoms, 6 k-points, bands at 14 k-points) on 16 vCPUs (Intel Xeon), summing to 5.8 min.", "r²SCAN single point with band energies, 2 runs (9 atoms, bands at 1 k-point): 5 s (48 k-points) and 8 s (4×4×4 k-mesh) on 4 vCPUs (Intel Xeon).", "HSE06 single point with band energies (9 atoms, 48 k-points, bands at 2 k-points): 13 s on 16 vCPUs (Intel Xeon).", "HSE06 single point, 3 runs (cell with vacuum): from 25 s (36 atoms, 4 k-points) to 3.4 min (72 atoms, 4 k-points) on 16 vCPUs (Intel Xeon), summing to 5.8 min.", "Together these used 8.9 vCPU-hours.", "These runs were for 3 cuts of its faces together."]}}